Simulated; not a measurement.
{"series": "A molecule breaks one of a surface atom's bonds (the etchant: HF; the surface: Si(100)-(2×1), with one OH and one H on each dimer, and every OH on the same side of the row; the site: 1; the bond: to OH; the atom's end groups: (OH); the atom's bonds to the solid: 3)", "what_changes": "the proton's relay", "about": "These values are gathered from the members' own records, and the series may have further members that aren't given here. A pair of members is compared in the methods that have both. The methods disagree on it if two put it in opposite orders, each by more than any stated margin, and it's otherwise too close to tell if one is within that margin. Signs are counted likewise. A percentage is null where the mean size is within the margin. Agreement between methods doesn't show that they're right.", "quantities": [{"quantity": "the barrier from the lowest earlier minimum on the surface to the saddle, in eV", "methods_and_checks": ["Plane-wave PAW DFT on slabs in the DFT code, with no zero-point terms. A learned potential proposed the structures, r²SCAN+rVV10 converged them, and any other method is a single point on those. Where 17 saddles from the same search were set against experiments, mostly for small molecules on silicon and metals, r²SCAN+rVV10's energy from the gas was off by 0.38 eV on average (70% of their mean size), and too low in 16. Against seven measured activation energies of eliminations from silanes, halodisilanes and germanes in the gas, r²SCAN+rVV10 with zero-point terms was off by 0.18 eV on average (8%), and missed our mark on the changes between like reactions (0.28 eV off, or about 100% of their mean size). On those molecules ωB97M-V (7%) and CCSD(T) (5%) met our marks. The highest step of one atom's removal didn't predict the measured activation energies of eight whole etches of Si and SiO₂, and missed our mark. Three of those, all by halogens or their atoms, had a stage for which no path to a stable product was found, and the other five were off by 0.8 eV on average (about 80%). RPBE has no dispersion term, so can put a state that dispersion binds, as it does a large adsorbed molecule, far too high. The methods' agreement is therefore also counted without it. A value “on a cluster” is a hybrid's on the slab, corrected to the named method on a cluster that is cut from it, and so isn't independent of that hybrid's."], "members": [{"member": "HF", "note": "Only a later part of the step has a saddle."}, {"member": "H₂O", "note": "Its own record lists a doubt.", "r²SCAN+rVV10": 0.72, "CCSD(T) on a cluster": 0.91, "HSE06-D3(BJ)": 0.84, "rev-vdW-DF2": 0.73, "RPBE": 0.92, "ωB97M-V": 0.78}, {"member": "none", "r²SCAN+rVV10": 0.86, "CCSD(T) on a cluster": 1.02, "HSE06-D3(BJ)": 0.97, "rev-vdW-DF2": 0.81, "RPBE": 1.01, "ωB97M-V": 0.88}], "agreement": {"margin": 0.03, "all methods but CCSD(T) on a cluster and RPBE": {"on_each_member's_sign": {"agree": 2, "disagree": 0}, "on_each_pair's_order": {"agree": 1, "disagree": 0}}, "all methods": {"on_each_member's_sign": {"agree": 2, "disagree": 0}, "on_each_pair's_order": {"agree": 1, "disagree": 0}}, "HSE06-D3(BJ) against r²SCAN+rVV10": {"on_each_member's_sign": {"agree": 2, "disagree": 0}, "on_each_pair's_order": {"agree": 1, "disagree": 0}, "mean_difference": 0.115, "mean_absolute_difference_as_percent_of_the_mean_size": 14.6, "mean_absolute_difference_in_changes_between_members_as_percent_of_their_mean_size": 7.1}, "rev-vdW-DF2 against r²SCAN+rVV10": {"on_each_member's_sign": {"agree": 2, "disagree": 0}, "on_each_pair's_order": {"agree": 1, "disagree": 0}, "mean_difference": -0.02, "mean_absolute_difference_as_percent_of_the_mean_size": 3.8, "mean_absolute_difference_in_changes_between_members_as_percent_of_their_mean_size": 42.9}, "ωB97M-V against r²SCAN+rVV10": {"on_each_member's_sign": {"agree": 2, "disagree": 0}, "on_each_pair's_order": {"agree": 1, "disagree": 0}, "mean_difference": 0.04, "mean_absolute_difference_as_percent_of_the_mean_size": 5.1, "mean_absolute_difference_in_changes_between_members_as_percent_of_their_mean_size": 28.6}, "CCSD(T) on a cluster against r²SCAN+rVV10": {"on_each_member's_sign": {"agree": 2, "disagree": 0}, "on_each_pair's_order": {"agree": 1, "disagree": 0}, "mean_difference": 0.175, "mean_absolute_difference_as_percent_of_the_mean_size": 22.2, "mean_absolute_difference_in_changes_between_members_as_percent_of_their_mean_size": 21.4}, "RPBE against r²SCAN+rVV10": {"on_each_member's_sign": {"agree": 2, "disagree": 0}, "on_each_pair's_order": {"agree": 1, "disagree": 0}, "mean_difference": 0.175, "mean_absolute_difference_as_percent_of_the_mean_size": 22.2, "mean_absolute_difference_in_changes_between_members_as_percent_of_their_mean_size": 35.7}}}, {"quantity": "the largest rise on the whole way from the reactants to the products, any desorption included, in eV", "methods_and_checks": ["Plane-wave PAW DFT on slabs in the DFT code, with no zero-point terms. A learned potential proposed the structures, r²SCAN+rVV10 converged them, and any other method is a single point on those. Where 17 saddles from the same search were set against experiments, mostly for small molecules on silicon and metals, r²SCAN+rVV10's energy from the gas was off by 0.38 eV on average (70% of their mean size), and too low in 16. Against seven measured activation energies of eliminations from silanes, halodisilanes and germanes in the gas, r²SCAN+rVV10 with zero-point terms was off by 0.18 eV on average (8%), and missed our mark on the changes between like reactions (0.28 eV off, or about 100% of their mean size). On those molecules ωB97M-V (7%) and CCSD(T) (5%) met our marks. The highest step of one atom's removal didn't predict the measured activation energies of eight whole etches of Si and SiO₂, and missed our mark. Three of those, all by halogens or their atoms, had a stage for which no path to a stable product was found, and the other five were off by 0.8 eV on average (about 80%). RPBE has no dispersion term, so can put a state that dispersion binds, as it does a large adsorbed molecule, far too high. The methods' agreement is therefore also counted without it. A value “on a cluster” is a hybrid's on the slab, corrected to the named method on a cluster that is cut from it, and so isn't independent of that hybrid's."], "members": [{"member": "HF", "note": "Only a later part of the step has a saddle."}, {"member": "H₂O", "note": "Its own record lists a doubt. It includes the relay's own desorption.", "r²SCAN+rVV10": 1.14, "CCSD(T) on a cluster": 1.03, "HSE06-D3(BJ)": 1.11, "rev-vdW-DF2": 1.09, "RPBE": 0.92, "ωB97M-V": 1.04}, {"member": "none", "r²SCAN+rVV10": 0.86, "CCSD(T) on a cluster": 1.02, "HSE06-D3(BJ)": 0.97, "rev-vdW-DF2": 0.81, "RPBE": 1.01, "ωB97M-V": 0.88}], "agreement": {"margin": 0.03, "all methods but CCSD(T) on a cluster and RPBE": {"on_each_member's_sign": {"agree": 2, "disagree": 0}, "on_each_pair's_order": {"agree": 1, "disagree": 0}}, "all methods": {"on_each_member's_sign": {"agree": 2, "disagree": 0}, "on_each_pair's_order": {"agree": 0, "disagree": 1}}, "HSE06-D3(BJ) against r²SCAN+rVV10": {"on_each_member's_sign": {"agree": 2, "disagree": 0}, "on_each_pair's_order": {"agree": 1, "disagree": 0}, "mean_difference": 0.04, "mean_absolute_difference_as_percent_of_the_mean_size": 7.0, "mean_absolute_difference_in_changes_between_members_as_percent_of_their_mean_size": 50.0}, "rev-vdW-DF2 against r²SCAN+rVV10": {"on_each_member's_sign": {"agree": 2, "disagree": 0}, "on_each_pair's_order": {"agree": 1, "disagree": 0}, "mean_difference": -0.05, "mean_absolute_difference_as_percent_of_the_mean_size": 5.0, "mean_absolute_difference_in_changes_between_members_as_percent_of_their_mean_size": 0.0}, "ωB97M-V against r²SCAN+rVV10": {"on_each_member's_sign": {"agree": 2, "disagree": 0}, "on_each_pair's_order": {"agree": 1, "disagree": 0}, "mean_difference": -0.04, "mean_absolute_difference_as_percent_of_the_mean_size": 6.0, "mean_absolute_difference_in_changes_between_members_as_percent_of_their_mean_size": 42.9}, "CCSD(T) on a cluster against r²SCAN+rVV10": {"on_each_member's_sign": {"agree": 2, "disagree": 0}, "on_each_pair's_order": {"agree": 0, "disagree": 0, "too_close_to_tell": 1}, "mean_difference": 0.025, "mean_absolute_difference_as_percent_of_the_mean_size": 13.5, "mean_absolute_difference_in_changes_between_members_as_percent_of_their_mean_size": 96.4}, "RPBE against r²SCAN+rVV10": {"on_each_member's_sign": {"agree": 2, "disagree": 0}, "on_each_pair's_order": {"agree": 0, "disagree": 1}, "mean_difference": -0.035, "mean_absolute_difference_as_percent_of_the_mean_size": 18.5, "mean_absolute_difference_in_changes_between_members_as_percent_of_their_mean_size": 132.1}}}, {"quantity": "the saddle's energy from the gas, in eV", "methods_and_checks": ["Plane-wave PAW DFT on slabs in the DFT code, with no zero-point terms. A learned potential proposed the structures, r²SCAN+rVV10 converged them, and any other method is a single point on those. Where 17 saddles from the same search were set against experiments, mostly for small molecules on silicon and metals, r²SCAN+rVV10's energy from the gas was off by 0.38 eV on average (70% of their mean size), and too low in 16. Against seven measured activation energies of eliminations from silanes, halodisilanes and germanes in the gas, r²SCAN+rVV10 with zero-point terms was off by 0.18 eV on average (8%), and missed our mark on the changes between like reactions (0.28 eV off, or about 100% of their mean size). On those molecules ωB97M-V (7%) and CCSD(T) (5%) met our marks. The highest step of one atom's removal didn't predict the measured activation energies of eight whole etches of Si and SiO₂, and missed our mark. Three of those, all by halogens or their atoms, had a stage for which no path to a stable product was found, and the other five were off by 0.8 eV on average (about 80%). RPBE has no dispersion term, so can put a state that dispersion binds, as it does a large adsorbed molecule, far too high. The methods' agreement is therefore also counted without it. A value “on a cluster” is a hybrid's on the slab, corrected to the named method on a cluster that is cut from it, and so isn't independent of that hybrid's."], "members": [{"member": "HF", "note": "Only a later part of the step has a saddle."}, {"member": "H₂O", "note": "Its own record lists a doubt.", "r²SCAN+rVV10": -0.77, "CCSD(T) on a cluster": -0.43, "HSE06-D3(BJ)": -0.57, "rev-vdW-DF2": -0.68, "RPBE": 0.21, "ωB97M-V": -0.59}, {"member": "none", "r²SCAN+rVV10": 0.13, "CCSD(T) on a cluster": 0.38, "HSE06-D3(BJ)": 0.28, "rev-vdW-DF2": 0.1, "RPBE": 0.57, "ωB97M-V": 0.22}], "agreement": {"margin": 0.03, "all methods but CCSD(T) on a cluster and RPBE": {"on_each_member's_sign": {"agree": 2, "disagree": 0}, "on_each_pair's_order": {"agree": 1, "disagree": 0}}, "all methods": {"on_each_member's_sign": {"agree": 1, "disagree": 1}, "on_each_pair's_order": {"agree": 1, "disagree": 0}}, "HSE06-D3(BJ) against r²SCAN+rVV10": {"on_each_member's_sign": {"agree": 2, "disagree": 0}, "on_each_pair's_order": {"agree": 1, "disagree": 0}, "mean_difference": 0.175, "mean_absolute_difference_as_percent_of_the_mean_size": 38.9, "mean_absolute_difference_in_changes_between_members_as_percent_of_their_mean_size": 5.6}, "rev-vdW-DF2 against r²SCAN+rVV10": {"on_each_member's_sign": {"agree": 2, "disagree": 0}, "on_each_pair's_order": {"agree": 1, "disagree": 0}, "mean_difference": 0.03, "mean_absolute_difference_as_percent_of_the_mean_size": 13.3, "mean_absolute_difference_in_changes_between_members_as_percent_of_their_mean_size": 13.3}, "ωB97M-V against r²SCAN+rVV10": {"on_each_member's_sign": {"agree": 2, "disagree": 0}, "on_each_pair's_order": {"agree": 1, "disagree": 0}, "mean_difference": 0.135, "mean_absolute_difference_as_percent_of_the_mean_size": 30.0, "mean_absolute_difference_in_changes_between_members_as_percent_of_their_mean_size": 10.0}, "CCSD(T) on a cluster against r²SCAN+rVV10": {"on_each_member's_sign": {"agree": 2, "disagree": 0}, "on_each_pair's_order": {"agree": 1, "disagree": 0}, "mean_difference": 0.295, "mean_absolute_difference_as_percent_of_the_mean_size": 65.6, "mean_absolute_difference_in_changes_between_members_as_percent_of_their_mean_size": 10.0}, "RPBE against r²SCAN+rVV10": {"on_each_member's_sign": {"agree": 1, "disagree": 1}, "on_each_pair's_order": {"agree": 1, "disagree": 0}, "mean_difference": 0.71, "mean_absolute_difference_as_percent_of_the_mean_size": 157.8, "mean_absolute_difference_in_changes_between_members_as_percent_of_their_mean_size": 60.0}}}, {"quantity": "the adsorption energy, in eV", "methods_and_checks": ["Plane-wave PAW DFT on slabs in the DFT code, with no zero-point terms. A learned potential proposed the structures, r²SCAN+rVV10 converged them, and any other method is a single point on those. Where 17 saddles from the same search were set against experiments, mostly for small molecules on silicon and metals, r²SCAN+rVV10's energy from the gas was off by 0.38 eV on average (70% of their mean size), and too low in 16. Against seven measured activation energies of eliminations from silanes, halodisilanes and germanes in the gas, r²SCAN+rVV10 with zero-point terms was off by 0.18 eV on average (8%), and missed our mark on the changes between like reactions (0.28 eV off, or about 100% of their mean size). On those molecules ωB97M-V (7%) and CCSD(T) (5%) met our marks. The highest step of one atom's removal didn't predict the measured activation energies of eight whole etches of Si and SiO₂, and missed our mark. Three of those, all by halogens or their atoms, had a stage for which no path to a stable product was found, and the other five were off by 0.8 eV on average (about 80%). RPBE has no dispersion term, so can put a state that dispersion binds, as it does a large adsorbed molecule, far too high. The methods' agreement is therefore also counted without it. A value “on a cluster” is a hybrid's on the slab, corrected to the named method on a cluster that is cut from it, and so isn't independent of that hybrid's."], "members": [{"member": "HF", "note": "Its own record lists a doubt. Its path starts with one bond already parted, for which no saddle was located.", "r²SCAN+rVV10": -1.49, "CCSD(T) on a cluster": -1.28, "HSE06-D3(BJ)": -1.37, "rev-vdW-DF2": -1.41, "RPBE": -0.76, "ωB97M-V": -1.33}, {"member": "H₂O", "note": "Its own record lists a doubt.", "r²SCAN+rVV10": -1.49, "CCSD(T) on a cluster": -1.34, "HSE06-D3(BJ)": -1.41, "rev-vdW-DF2": -1.41, "RPBE": -0.72, "ωB97M-V": -1.37}, {"member": "none", "r²SCAN+rVV10": -0.73, "CCSD(T) on a cluster": -0.64, "HSE06-D3(BJ)": -0.69, "rev-vdW-DF2": -0.7, "RPBE": -0.44, "ωB97M-V": -0.66}], "agreement": {"margin": 0.03, "all methods but CCSD(T) on a cluster and RPBE": {"on_each_member's_sign": {"agree": 3, "disagree": 0}, "on_each_pair's_order": {"agree": 2, "disagree": 0, "too_close_to_tell": 1}}, "all methods": {"on_each_member's_sign": {"agree": 3, "disagree": 0}, "on_each_pair's_order": {"agree": 2, "disagree": 1}}, "HSE06-D3(BJ) against r²SCAN+rVV10": {"on_each_member's_sign": {"agree": 3, "disagree": 0}, "on_each_pair's_order": {"agree": 2, "disagree": 0, "too_close_to_tell": 1}, "mean_difference": 0.08, "mean_absolute_difference_as_percent_of_the_mean_size": 6.5, "mean_absolute_difference_in_changes_between_members_as_percent_of_their_mean_size": 10.5}, "rev-vdW-DF2 against r²SCAN+rVV10": {"on_each_member's_sign": {"agree": 3, "disagree": 0}, "on_each_pair's_order": {"agree": 2, "disagree": 0, "too_close_to_tell": 1}, "mean_difference": 0.0633, "mean_absolute_difference_as_percent_of_the_mean_size": 5.1, "mean_absolute_difference_in_changes_between_members_as_percent_of_their_mean_size": 6.6}, "ωB97M-V against r²SCAN+rVV10": {"on_each_member's_sign": {"agree": 3, "disagree": 0}, "on_each_pair's_order": {"agree": 2, "disagree": 0, "too_close_to_tell": 1}, "mean_difference": 0.117, "mean_absolute_difference_as_percent_of_the_mean_size": 9.4, "mean_absolute_difference_in_changes_between_members_as_percent_of_their_mean_size": 11.8}, "CCSD(T) on a cluster against r²SCAN+rVV10": {"on_each_member's_sign": {"agree": 3, "disagree": 0}, "on_each_pair's_order": {"agree": 2, "disagree": 0, "too_close_to_tell": 1}, "mean_difference": 0.15, "mean_absolute_difference_as_percent_of_the_mean_size": 12.1, "mean_absolute_difference_in_changes_between_members_as_percent_of_their_mean_size": 15.8}, "RPBE against r²SCAN+rVV10": {"on_each_member's_sign": {"agree": 3, "disagree": 0}, "on_each_pair's_order": {"agree": 2, "disagree": 0, "too_close_to_tell": 1}, "mean_difference": 0.597, "mean_absolute_difference_as_percent_of_the_mean_size": 48.2, "mean_absolute_difference_in_changes_between_members_as_percent_of_their_mean_size": 63.2}}}, {"quantity": "the reaction energy, in eV", "methods_and_checks": ["Plane-wave PAW DFT on slabs in the DFT code, with no zero-point terms. A learned potential proposed the structures, r²SCAN+rVV10 converged them, and any other method is a single point on those. Where 17 saddles from the same search were set against experiments, mostly for small molecules on silicon and metals, r²SCAN+rVV10's energy from the gas was off by 0.38 eV on average (70% of their mean size), and too low in 16. Against seven measured activation energies of eliminations from silanes, halodisilanes and germanes in the gas, r²SCAN+rVV10 with zero-point terms was off by 0.18 eV on average (8%), and missed our mark on the changes between like reactions (0.28 eV off, or about 100% of their mean size). On those molecules ωB97M-V (7%) and CCSD(T) (5%) met our marks. The highest step of one atom's removal didn't predict the measured activation energies of eight whole etches of Si and SiO₂, and missed our mark. Three of those, all by halogens or their atoms, had a stage for which no path to a stable product was found, and the other five were off by 0.8 eV on average (about 80%). RPBE has no dispersion term, so can put a state that dispersion binds, as it does a large adsorbed molecule, far too high. The methods' agreement is therefore also counted without it. A value “on a cluster” is a hybrid's on the slab, corrected to the named method on a cluster that is cut from it, and so isn't independent of that hybrid's. A relay comes back unchanged, so it can't change this energy. Any differences here only show which forms of the surface and the product each case's search found."], "members": [{"member": "HF", "note": "Its own record lists a doubt.", "r²SCAN+rVV10": -0.35, "CCSD(T) on a cluster": -0.31, "HSE06-D3(BJ)": -0.3, "rev-vdW-DF2": -0.33, "RPBE": -0.39, "ωB97M-V": -0.33}, {"member": "H₂O", "note": "Its own record lists a doubt.", "r²SCAN+rVV10": -0.35, "CCSD(T) on a cluster": -0.31, "HSE06-D3(BJ)": -0.3, "rev-vdW-DF2": -0.33, "RPBE": -0.39, "ωB97M-V": -0.33}, {"member": "none", "r²SCAN+rVV10": -0.35, "CCSD(T) on a cluster": -0.31, "HSE06-D3(BJ)": -0.3, "rev-vdW-DF2": -0.33, "RPBE": -0.39, "ωB97M-V": -0.33}], "agreement": {"margin": 0.03, "all methods but CCSD(T) on a cluster and RPBE": {"on_each_member's_sign": {"agree": 3, "disagree": 0}, "on_each_pair's_order": {"agree": 0, "disagree": 0, "too_close_to_tell": 3}}, "all methods": {"on_each_member's_sign": {"agree": 3, "disagree": 0}, "on_each_pair's_order": {"agree": 0, "disagree": 0, "too_close_to_tell": 3}}, "HSE06-D3(BJ) against r²SCAN+rVV10": {"on_each_member's_sign": {"agree": 3, "disagree": 0}, "on_each_pair's_order": {"agree": 0, "disagree": 0, "too_close_to_tell": 3}, "mean_difference": 0.05, "mean_absolute_difference_as_percent_of_the_mean_size": 14.3, "mean_absolute_difference_in_changes_between_members_as_percent_of_their_mean_size": null}, "rev-vdW-DF2 against r²SCAN+rVV10": {"on_each_member's_sign": {"agree": 3, "disagree": 0}, "on_each_pair's_order": {"agree": 0, "disagree": 0, "too_close_to_tell": 3}, "mean_difference": 0.02, "mean_absolute_difference_as_percent_of_the_mean_size": 5.7, "mean_absolute_difference_in_changes_between_members_as_percent_of_their_mean_size": null}, "ωB97M-V against r²SCAN+rVV10": {"on_each_member's_sign": {"agree": 3, "disagree": 0}, "on_each_pair's_order": {"agree": 0, "disagree": 0, "too_close_to_tell": 3}, "mean_difference": 0.02, "mean_absolute_difference_as_percent_of_the_mean_size": 5.7, "mean_absolute_difference_in_changes_between_members_as_percent_of_their_mean_size": null}, "CCSD(T) on a cluster against r²SCAN+rVV10": {"on_each_member's_sign": {"agree": 3, "disagree": 0}, "on_each_pair's_order": {"agree": 0, "disagree": 0, "too_close_to_tell": 3}, "mean_difference": 0.04, "mean_absolute_difference_as_percent_of_the_mean_size": 11.4, "mean_absolute_difference_in_changes_between_members_as_percent_of_their_mean_size": null}, "RPBE against r²SCAN+rVV10": {"on_each_member's_sign": {"agree": 3, "disagree": 0}, "on_each_pair's_order": {"agree": 0, "disagree": 0, "too_close_to_tell": 3}, "mean_difference": -0.04, "mean_absolute_difference_as_percent_of_the_mean_size": 11.4, "mean_absolute_difference_in_changes_between_members_as_percent_of_their_mean_size": null}}}]}